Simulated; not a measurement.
{"material": "amorphous ZrO₂", "nominal_atomic_percent": {"O": 66.67, "Zr": 33.33}, "how_its_cells_were_made": "The learned potential PET-MAD-S 1.6 cooled 6 melts of about 99 atoms (starting temperature 3600 to 4200 K) at 80 to 92 K/ps, with its pressure corrected to DFT's, to 45% of their starting temperature, and then to 300 K in a few ps. VASP, in r²SCAN+rVV10 without spin, then relaxed each glass's atoms and volume at 0 K. Springs kept the hot anions from pairing. So fast a quench leaves more disorder than a real glass has, and the composition may really crystallise or unmix.", "cell": "Number 2 of 6. One cell's values scatter about the glass's.", "atoms_in_the_cell": {"O": 66, "Zr": 33}, "structure": {"method": "A learned potential's quench, last relaxed in r²SCAN+rVV10 by our DFT code.", "cubic_cell_side_angstrom": 10.799, "positions_angstrom": {"O": [[3.67, 4.88, 9.0], [5.17, 9.53, 8.98], [8.46, 6.28, 6.69], [2.52, 0.83, 1.94], [8.25, 9.18, 5.11], [2.57, 9.72, 7.59], [6.55, 4.56, 6.34], [4.07, 3.83, 6.47], [6.86, 8.6, 0.07], [9.68, 9.55, 10.33], [9.03, 0.84, 4.37], [0.3, 7.69, 1.22], [5.85, 6.81, 7.69], [8.06, 8.67, 8.37], [4.78, 1.92, 2.85], [10.39, 6.48, 9.53], [3.56, 8.46, 5.07], [3.54, 5.84, 2.09], [6.11, 9.84, 3.58], [7.76, 4.29, 2.66], [0.35, 3.35, 10.61], [7.88, 0.87, 9.81], [5.22, 6.15, 0.19], [5.38, 1.2, 5.91], [6.97, 2.26, 4.13], [3.31, 5.89, 4.71], [5.91, 9.53, 6.32], [3.41, 7.76, 9.95], [0.58, 6.86, 7.12], [0.17, 8.29, 4.79], [10.6, 9.99, 7.16], [1.06, 4.4, 7.73], [1.86, 5.77, 10.75], [1.83, 7.18, 3.18], [0.9, 0.86, 5.6], [3.48, 0.22, 4.34], [6.08, 3.27, 8.67], [1.96, 0.66, 9.59], [10.35, 1.34, 8.73], [0.16, 5.22, 2.29], [1.86, 9.41, 0.44], [5.74, 3.82, 0.89], [4.36, 10.71, 0.24], [8.05, 0.46, 6.9], [2.81, 3.1, 4.27], [8.85, 6.55, 1.04], [7.36, 6.24, 9.69], [3.12, 6.68, 7.14], [0.49, 10.51, 3.25], [9.13, 4.12, 5.02], [3.22, 1.36, 7.33], [8.62, 2.04, 1.67], [2.46, 3.63, 1.57], [10.79, 0.99, 0.68], [8.62, 6.78, 3.93], [5.42, 4.61, 4.13], [9.16, 3.97, 7.89], [3.54, 2.67, 10.23], [0.68, 5.57, 4.83], [3.93, 8.63, 2.14], [8.64, 4.14, 10.74], [6.08, 7.0, 5.05], [9.28, 8.96, 2.46], [6.36, 6.88, 2.47], [0.41, 2.76, 3.29], [6.4, 0.48, 1.47]], "Zr": [[3.16, 9.79, 9.64], [6.59, 2.45, 2.09], [0.04, 9.89, 1.29], [7.41, 5.2, 4.54], [2.35, 7.5, 1.11], [7.09, 0.33, 5.2], [4.44, 7.19, 3.47], [10.28, 5.14, 6.59], [1.78, 1.32, 3.8], [1.86, 7.26, 5.52], [7.28, 8.0, 6.58], [9.08, 10.58, 8.4], [4.46, 10.72, 2.35], [10.28, 10.15, 5.07], [4.71, 5.71, 6.26], [10.49, 5.21, 0.33], [9.4, 2.22, 10.51], [4.19, 2.95, 8.29], [4.81, 2.8, 4.76], [5.51, 7.5, 9.56], [1.85, 1.99, 0.42], [8.91, 7.71, 10.1], [6.35, 10.48, 10.44], [7.43, 4.72, 8.16], [4.05, 10.26, 6.15], [3.82, 4.58, 0.31], [7.54, 8.4, 3.2], [2.01, 4.73, 3.3], [1.83, 5.96, 8.57], [7.06, 5.48, 0.95], [9.26, 2.69, 3.56], [10.49, 7.07, 3.12], [1.26, 0.67, 7.66]]}}, "density": {"method": "The volume that VASP's r²SCAN+rVV10 gave after the learned potential's quench.", "known_error": "It was 4% from the measured density (root mean square) in 45 oxide glasses and dense films.", "g_per_cm3": 5.36}, "thermal_conductivity": {"method": "Calculated by the harmonic theory of Allen and Feldman, in r²SCAN+rVV10 without spin, by our plane-wave PAW DFT code. That relaxed the cell's atoms again at its volume, to 0.003 eV/Å, and found its force constants by perturbation theory, at 500 eV and Γ. They were interpolated to 4×4×4 wavevectors, with the long-ranged forces of the Born charges. A mode's diffusivity sums its couplings to the others by the heat flux, and we gave that sum's delta function a Gaussian's standard deviation of 1.2 meV, which is four spacings of the lower half of the modes. The modes have Bose–Einstein statistics, and the structure is frozen at every temperature. Anharmonicity, the long free paths of sound waves, any electrons' heat and a film's interfaces are left out.", "known_error": "It usually reads low, and it failed its check on films. For about 55 bulk oxide glasses at room temperature, it gave a median 0.8 of the measured value, and 0.65 to 1.1 for eight in ten. About a quarter of those were measured as diffusivities, which we multiplied by our own heat capacities. For 19 oxide and nitride films the median was 0.8 too, but that range was 0.5 to 1.6, and it predicted the changes between one laboratory's films no better than assuming none. In–Zn and In–Ga–Zn oxides read 0.45 to 0.75, and no oxide of Hf or Zr could be checked. Other temperatures are nearly unchecked, and the cold values can be much lower still, as Si₃N₄'s was at 100 K.", "at_300_k_w_per_m_k": 1.01, "along_x_y_and_z_at_300_k_w_per_m_k": [1.12, 0.942, 0.95], "by_temperature_w_per_m_k": {"100 K": 0.474, "150 K": 0.684, "200 K": 0.832, "250 K": 0.934, "300 K": 1.01, "400 K": 1.09, "500 K": 1.14, "600 K": 1.17}}, "dielectric_response": {"method": "Perturbation theory in r²SCAN+rVV10 by our DFT code, on a shifted 2×2×2 mesh, with the ions' part from the harmonic modes at Γ. One soft mode can dominate that part in a cell.", "known_error": "These weren't themselves checked against measurements. In 356 oxide cells both constants were a median 2% above those of a method in VASP, whose static constant erred by about 25% against measured oxides. That one was 1.6 to 1.8 times too high for five of nine films with much La or Zr, and only 0.4 to 0.6 of the four highest measured constants, those of Nb₂O₅, SrTa₂O₆, LaLuO₃ and a bismuth borate.", "electronic_dielectric_constant": 4.62, "static_dielectric_constant": 21.4, "mean_born_charges_e": {"O": -2.57, "Zr": 5.15}}, "run_times": ["r²SCAN+rVV10 relaxation, perturbation theory with a field and Allen–Feldman sums in our DFT code (99 atoms): 630 s on 16 vCPUs (AMD EPYC)."]}